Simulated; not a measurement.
{"material": "P6/mmm TaB₂(10-11) on Fm-3m Al(100)", "family": "joints between two conductors", "design": {"substrate": "Al", "film": "TaB2", "fit": 1}, "method": "One abrupt interface between two stoichiometric slabs in vacuum, at 0 K, with the film strained to the substrate. Each crystal was relaxed beforehand in r²SCAN+rVV10 in VASP. The learned potential PET-MAD ranked its faces and endings, and with D3 chose the arrangement, and but for a ferromagnet set the film's thinning and inner displacements and each slab's far face, which DFT holds as they are. r²SCAN+rVV10 in our DFT code (PAW, 480 eV, dipole correction) relaxed up to 6 Å on each side of the interface, and the same atoms of each slab alone, for up to three pairs of endings. The values are those of the pair with the highest work of separation less what its two cuts cost in the potential.", "check_against_measurements": {"summary": "The works were compared with published values for 30 pairs. The 6 pairs of solid elements, whose values rest on estimated surface energies, were 0.27 J/m² off (root mean square), but the 24 of a metal on a carbide, nitride or boride, mostly measured as liquid drops and then raised by 28% (the median by which the solid metals' calculated surface energies exceed their liquids' measured surface tensions), were 1.3 J/m² too high on average, and their differences hardly beat predicting none (1.15 against 1.26 J/m²). The work functions of 41 faces, nearly all of elements, were 0.31 eV off, and 0.11 eV too low on average. Works between other compounds, and the distance, are unchecked. About a fifth of the library was added after this comparison: most of its magnets, ordered alloys and semimetals, every crystal of over 24 atoms, and those with Pr, Nd or a noble gas.", "properties": {"work of separation": {"bar": "missed, with an error in a change of 1.18 J/m², against a bar of 0.45 and 1.44 for predicting no change", "least_change_taken_as_resolved": "1.45 J/m²"}, "contact potential": {"bar": "missed, with an error in a change of 0.41 eV, against a bar of 0.30 and 0.82 for predicting no change", "least_change_taken_as_resolved": "0.45 eV"}}}, "warnings": ["Nothing tests whether the two crystals would react, or whether this interface could be grown. Other faces, endings or oxygen contents can give very different values."], "substrate": {"formula": "Al", "space_group": "Fm-3m", "lattice_lengths_A": [3.978, 3.978, 3.978], "face": "(100)", "cells_in_the_ending": 1, "outer_planes_before_relaxing": "Al, Al at 2.0 Å", "bare_work_function_eV": 4.31}, "film": {"formula": "TaB2", "space_group": "P6/mmm", "lattice_lengths_A": [3.082, 3.082, 3.31], "face": "(10-11)", "cells_in_the_ending": 1, "outer_planes_before_relaxing": "B, Ta at 0.3 Å, B at 0.7 Å, B at 2.1 Å", "bare_work_function_eV": 4.47}, "fit": "5 cells of TaB₂(10-11) on 8 of Al(100), with [01-1-1] along [01-3], in 63.3 Å² and 138 atoms; the film is strained by +0.1% and −3.5% in the plane and +0.7% along its normal", "values": {"work_of_separation_J_per_m2": 2.31, "shortest_distance_across_A": 2.17, "contact_potential_eV": 0.16}, "standard_errors": {}, "definitions": {"work_of_separation_J_per_m2": "The energy to part the interface into two relaxed slabs, with the film still strained.", "shortest_distance_across_A": "The shortest distance between an atom of the substrate and one of the film.", "contact_potential_eV": "The film's work function less the substrate's, on the bare faces that join."}, "search": ["the learned potential PET-MAD, with D3's dispersion, relaxed 32 placings, and has a work of separation of 2.81 J/m² for this one", "TaB₂ ends, before relaxing and in one cell of its face, in B, Ta at 0.3 Å, B at 0.7 Å, B at 2.1 Å"], "other_endings": [], "bonding": "shortest distance across 2.17 Å (B–Al, the film's atom first); contacts within 1.17 times their covalent radii and 0.7 Å of both atoms' shortest: B–Al 7.9 per nm² at 2.17–2.37 Å, Ta–Al 14.2 per nm² at 2.77–3.05 Å", "structure": {"cell_A": [[2.813, 5.625, 0.0], [-8.438, 5.625, 0.0], [0.0, 0.0, 36.0]], "symbols": "Al Al Al Al Al Al Al Al Al Al Al Al Al Al Al Al Al Al Al Al Al Al Al Al Al Al Al Al Al Al Al Al Al Al Al Al Al Al Al Al Al Al Al Al Al Al Al Al B Ta B B Ta B B Ta B B Ta B B Ta B B Ta B B Ta B B Ta B B Ta B B Ta B B Ta B B Ta B B Ta B B Ta B B Ta B B Ta B B Ta B B Ta B B Ta B B Ta B B Ta B B Ta B B Ta B B Ta B B Ta B B Ta B B Ta B B Ta B B Ta B B Ta B", "substrate_atoms": 48, "positions_from_the_learned_potential_A": [[-4.22, 7.03, 6.52], [-5.63, 5.62, 8.55], [-4.22, 7.03, 10.56], [-5.62, 5.63, 12.58], [-4.23, 6.98, 14.58], [-5.79, 5.65, 16.76], [-4.22, 9.84, 6.52], [-5.63, 8.44, 8.55], [-4.22, 9.84, 10.56], [-5.61, 8.43, 12.56], [-4.22, 9.89, 14.51], [-5.55, 8.41, 16.46], [-1.41, 4.22, 6.52], [-2.82, 2.81, 8.55], [-1.41, 4.22, 10.56], [-2.83, 2.82, 12.57], [-1.42, 4.17, 14.55], [-3.03, 2.64, 16.75], [-1.41, 7.03, 6.52], [-2.82, 5.62, 8.55], [-1.41, 7.03, 10.56], [-2.81, 5.62, 12.55], [-1.41, 7.04, 14.52], [-2.73, 5.52, 16.46], [-4.22, 4.22, 6.52], [-2.82, 8.44, 8.55], [-4.22, 4.22, 10.56], [-2.83, 8.44, 12.57], [-4.22, 4.22, 14.57], [-2.85, 8.5, 16.38], [-7.03, 7.03, 6.52], [2.81, 5.62, 8.55], [-7.03, 7.03, 10.56], [-0.02, 0.02, 12.57], [-7.04, 7.04, 14.57], [-0.06, 0.07, 16.41], [1.4, 4.22, 6.52], [-0.0, 2.81, 8.55], [1.41, 4.22, 10.56], [0.01, 2.81, 12.55], [1.42, 4.21, 14.53], [-0.03, 2.93, 16.61], [-1.41, 1.4, 6.52], [-0.0, 5.62, 8.55], [-1.41, 1.41, 10.56], [0.0, 5.62, 12.58], [-1.43, 1.47, 14.55], [0.05, 5.63, 16.39], [-4.66, 6.39, 29.48], [-5.49, 4.17, 29.05], [-6.29, 6.44, 29.23], [-6.65, 7.45, 27.41], [-4.65, 6.33, 27.06], [-5.44, 8.56, 26.73], [-5.81, 5.13, 25.33], [-6.61, 7.36, 24.99], [-4.59, 6.21, 24.64], [-4.96, 7.25, 23.24], [-5.75, 4.98, 22.9], [-6.55, 7.2, 22.55], [-4.1, 4.89, 21.17], [-4.89, 7.12, 20.81], [-5.69, 4.86, 20.48], [-6.06, 5.91, 19.06], [-4.03, 4.77, 18.78], [-4.85, 7.0, 18.34], [-7.47, 5.26, 29.48], [-5.49, 8.67, 29.05], [2.14, 5.31, 29.23], [-1.03, 0.7, 27.41], [-7.46, 5.2, 27.06], [0.19, 1.81, 26.73], [-5.81, 9.63, 25.33], [1.83, 6.24, 24.99], [-7.4, 5.09, 24.64], [-7.77, 6.13, 23.24], [-5.75, 9.48, 22.9], [1.89, 6.08, 22.55], [-4.1, 9.39, 21.16], [-7.72, 5.99, 20.81], [-5.69, 9.36, 20.47], [2.38, 4.76, 18.99], [-4.03, 9.27, 18.77], [-7.63, 5.84, 18.37], [0.96, 4.14, 29.48], [0.13, 1.92, 29.05], [-0.67, 4.19, 29.23], [-1.03, 5.2, 27.41], [0.98, 4.08, 27.06], [0.19, 6.31, 26.73], [-0.19, 2.88, 25.33], [-0.98, 5.11, 24.99], [1.04, 3.96, 24.64], [0.67, 5.0, 23.24], [-0.13, 2.73, 22.9], [-0.92, 4.96, 22.55], [-6.92, 8.27, 21.18], [0.73, 4.86, 20.8], [-0.08, 2.61, 20.47], [-0.44, 3.65, 19.01], [-6.85, 8.14, 18.82], [0.78, 4.7, 18.33], [-1.85, 3.01, 29.48], [0.13, 6.42, 29.05], [-3.48, 3.06, 29.23], [-3.84, 4.07, 27.41], [-1.83, 2.95, 27.06], [-2.63, 5.18, 26.73], [-0.19, 7.38, 25.33], [-3.8, 3.99, 24.99], [-1.78, 2.84, 24.64], [-2.15, 3.88, 23.24], [-0.12, 7.23, 22.9], [-3.73, 3.83, 22.55], [-1.29, 1.51, 21.15], [-2.08, 3.75, 20.82], [-0.06, 7.11, 20.48], [-3.25, 2.55, 19.07], [-1.23, 1.38, 18.72], [-2.02, 3.64, 18.38], [-1.85, 7.52, 29.48], [-2.68, 5.3, 29.05], [-3.48, 7.56, 29.23], [-3.84, 8.58, 27.41], [-1.83, 7.45, 27.06], [-5.44, 4.06, 26.73], [-3.0, 6.26, 25.33], [-3.8, 8.49, 24.99], [-1.78, 7.34, 24.64], [-2.15, 8.38, 23.24], [-2.94, 6.1, 22.9], [-3.73, 8.33, 22.55], [-1.29, 6.02, 21.17], [-2.08, 8.24, 20.81], [-2.88, 6.0, 20.46], [-3.25, 7.03, 18.97], [-1.21, 5.91, 18.8], [-2.01, 8.11, 18.36]], "relaxed_positions_A": [[-4.22, 7.03, 6.52], [-5.63, 5.62, 8.55], [-4.22, 7.03, 10.56], [-5.6, 5.62, 12.56], [-4.15, 7.01, 14.57], [-5.56, 5.64, 16.6], [-4.22, 9.84, 6.52], [-5.63, 8.44, 8.55], [-4.22, 9.84, 10.56], [-5.6, 8.43, 12.55], [-4.16, 9.85, 14.48], [-5.51, 8.38, 16.53], [-1.41, 4.22, 6.52], [-2.82, 2.81, 8.55], [-1.41, 4.22, 10.56], [-2.8, 2.81, 12.55], [-1.36, 4.18, 14.56], [-2.76, 2.73, 16.57], [-1.41, 7.03, 6.52], [-2.82, 5.62, 8.55], [-1.41, 7.03, 10.56], [-2.78, 5.62, 12.55], [-1.35, 7.03, 14.51], [-2.7, 5.53, 16.51], [-4.22, 4.22, 6.52], [-2.82, 8.44, 8.55], [-4.22, 4.22, 10.56], [-2.79, 8.44, 12.55], [-4.17, 4.24, 14.51], [-2.74, 8.54, 16.45], [-7.03, 7.03, 6.52], [2.81, 5.62, 8.55], [-7.03, 7.03, 10.56], [0.02, 0.01, 12.54], [-6.99, 7.03, 14.54], [0.05, 0.01, 16.45], [1.4, 4.22, 6.52], [-0.0, 2.81, 8.55], [1.41, 4.22, 10.56], [0.02, 2.8, 12.54], [1.47, 4.22, 14.53], [0.11, 2.85, 16.54], [-1.41, 1.4, 6.52], [-0.0, 5.62, 8.55], [-1.41, 1.41, 10.56], [0.02, 5.62, 12.56], [-1.35, 1.42, 14.49], [0.09, 5.66, 16.5], [-4.74, 6.38, 29.61], [-5.58, 4.17, 29.18], [-6.38, 6.43, 29.36], [-6.73, 7.44, 27.53], [-4.73, 6.32, 27.18], [-5.52, 8.55, 26.85], [-5.9, 5.12, 25.46], [-6.69, 7.35, 25.11], [-4.67, 6.21, 24.76], [-5.04, 7.24, 23.37], [-5.84, 4.98, 23.02], [-6.63, 7.2, 22.66], [-4.2, 4.89, 21.27], [-5.0, 7.11, 20.93], [-5.79, 4.86, 20.56], [-6.17, 5.91, 19.11], [-4.14, 4.78, 18.88], [-4.96, 7.0, 18.45], [-7.56, 5.26, 29.61], [-5.58, 8.67, 29.18], [2.06, 5.3, 29.36], [-1.11, 0.69, 27.53], [-7.54, 5.2, 27.18], [0.1, 1.8, 26.85], [-5.9, 9.62, 25.46], [1.74, 6.23, 25.11], [-7.48, 5.08, 24.76], [-7.85, 6.12, 23.37], [-5.84, 9.48, 23.03], [1.81, 6.08, 22.65], [-4.2, 9.39, 21.26], [-7.82, 5.99, 20.93], [-5.79, 9.36, 20.56], [2.27, 4.77, 19.09], [-4.14, 9.28, 18.86], [-7.76, 5.86, 18.52], [0.88, 4.13, 29.61], [0.05, 1.92, 29.18], [-0.75, 4.18, 29.36], [-1.11, 5.19, 27.53], [0.9, 4.07, 27.18], [0.1, 6.3, 26.85], [-0.27, 2.87, 25.46], [-1.07, 5.1, 25.11], [0.95, 3.96, 24.76], [0.58, 4.99, 23.37], [-0.21, 2.73, 23.02], [-1.0, 4.96, 22.66], [-7.02, 8.27, 21.28], [0.62, 4.86, 20.93], [-0.17, 2.6, 20.56], [-0.55, 3.65, 19.09], [-6.96, 8.16, 18.92], [0.67, 4.73, 18.47], [-1.93, 3.01, 29.61], [0.05, 6.42, 29.18], [-3.57, 3.05, 29.36], [-3.92, 4.07, 27.53], [-1.92, 2.95, 27.18], [-2.71, 5.18, 26.85], [-0.27, 7.37, 25.46], [-3.88, 3.98, 25.11], [-1.86, 2.83, 24.76], [-2.23, 3.87, 23.37], [-0.21, 7.23, 23.03], [-3.82, 3.82, 22.66], [-1.39, 1.51, 21.25], [-2.19, 3.74, 20.94], [-0.16, 7.11, 20.56], [-3.35, 2.54, 19.11], [-1.33, 1.4, 18.8], [-2.14, 3.64, 18.49], [-1.93, 7.51, 29.61], [-2.76, 5.29, 29.18], [-3.57, 7.55, 29.36], [-3.92, 8.57, 27.53], [-1.92, 7.45, 27.18], [-5.52, 4.05, 26.85], [-3.08, 6.25, 25.46], [-3.88, 8.48, 25.11], [-1.86, 7.33, 24.76], [-2.23, 8.37, 23.37], [-3.03, 6.1, 23.02], [-3.82, 8.33, 22.66], [-1.39, 6.02, 21.27], [-2.19, 8.24, 20.93], [-2.98, 5.98, 20.56], [-3.36, 7.02, 19.07], [-1.32, 5.9, 18.91], [-2.13, 8.11, 18.51]], "largest_force_eV_per_A": 0.026}, "run_times": ["structure search with the learned potential PET-MAD and D3 (138 atoms): 232 s on 16 vCPUs (AMD EPYC).", "r²SCAN+rVV10 relaxation of a slab in our DFT code, 3 runs (48 to 138 atoms): 27 to 320 s each on 16 vCPUs (AMD EPYC, Intel Xeon).", "r²SCAN+rVV10 single point of a slab in our DFT code, 3 runs (48 to 138 atoms): 26 to 128 s each on 16 vCPUs (AMD EPYC)."]}